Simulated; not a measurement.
{"material": "amorphous Ta₀.₇Al₀.₃O₂.₂ on 4H-SiC", "family": "amorphous insulators on GaN and silicon carbide", "design": {"channel": "4H-SiC", "host": "Ta", "guest": "Al", "share": 0.3, "nitrogen": 0}, "what": "one periodic stack of amorphous Ta₀.₇Al₀.₃O₂.₂ and 4H-SiC(0001), with two interfaces", "formula": "Al9Ta21C120H24O78Si120", "method": "Quenched from the melt with the learned potential PET-MAD, and partly relaxed in r²SCAN with the channel's inner planes held. The barriers use this stack's line-up, HSE06 edges for the channel, and dielectric-dependent PBE0 edges for the vibrating glass. The channel is two mirrored halves, whose backs are capped with hydrogen and face each other across a gap.", "check_against_measurements": {"summary": "Barriers for holes were compared with 18 photoemission values from three groups, mostly of simple oxides on GaN. A change of insulator within one group's values was 0.63 eV off, against 1.03 eV for predicting no change, but among the metal oxides alone it was hardly better than predicting no change. Barriers for electrons failed the same check (1.6 eV off, no better than no change), and oxynitrides, the interface's own dipole and the other properties are unchecked.", "properties": {"barrier for holes": {"bar": "missed, with an error in a change of 0.63 eV, where 0.5 was allowed and predicting no change gives 1.03", "least_change_taken_as_resolved": "0.65 eV"}}, "failed": {"barrier for electrons": "an error in a change of 1.63 eV, against a bar of 0.50 and 1.60 for predicting no change"}}, "known_limit": "Against 12 measured cases on GaN and SiC, ten of this method's conduction edges were within about 0.8 eV, as often high as low. MgO's was about 3 eV too low, and that of an oxide of Al and Ti 1.5 eV too high. So a change in the barrier for electrons between insulators was no better than predicting none.", "caveats": ["By our own rule, a cell is partly crystallised if its cations' strongest Bragg peak is over half a perfect crystal's. Glassy ones have 0.15 to 0.4 of it, and some lie between.", "The hybrid's gaps of these glasses can miss those of real films by about 2 eV either way. Silica's is 9.9 eV against a measured 8.9 (Afanas'ev and Stesmans, 2000), and MgO's barriers on GaN are 2.3 eV for holes and 0.1 for electrons, against a measured 1.2 and 2.8 (Supardan and colleagues, 2019)."], "quench_ps": 13.8, "partly_crystallised": false, "strongest_bragg_peak_of_the_cations": 0.291, "barriers_ev": {"electrons": 0.839, "holes": 2.109}, "r2scan_gap_at_one_k_point_ev": 2.625, "largest_force_left_ev_angstrom": 0.049, "structure_from_learned_potential": {"lattice_angstrom": [[9.228, 5.328, 0.0], [-9.228, 5.328, 0.0], [0.0, 0.0, 46.396]], "sites_fractional": [["Si", 0.0021, 0.5014, 0.5919], ["Si", 0.1646, 0.8333, 0.59], ["Si", 0.9981, 0.9993, 0.5885], ["Si", 0.1679, 0.3392, 0.5907], ["Si", 0.3404, 0.6743, 0.5903], ["Si", 0.3285, 0.1642, 0.5892], ["Si", 0.5027, 0.5053, 0.5898], ["Si", 0.6712, 0.8396, 0.5917], ["Si", 0.4977, 0.0024, 0.5912], ["Si", 0.6582, 0.3309, 0.5923], ["Si", 0.8356, 0.6677, 0.5905], ["Si", 0.8358, 0.1675, 0.5914], ["C", 0.1686, 0.6679, 0.5775], ["C", 0.3311, 0.9993, 0.5763], ["C", 0.1648, 0.1696, 0.577], ["C", 0.3356, 0.5047, 0.5772], ["C", 0.5047, 0.839, 0.5773], ["C", 0.4963, 0.3339, 0.577], ["C", 0.6704, 0.6717, 0.5773], ["C", 0.8333, 0.0014, 0.5763], ["C", 0.6665, 0.1688, 0.5786], ["C", 0.8314, 0.4973, 0.5786], ["C", 0.9998, 0.8329, 0.5762], ["C", 0.0004, 0.3361, 0.5775], ["Si", 0.167, 0.6667, 0.5366], ["Si", 0.3329, 0.9995, 0.5361], ["Si", 0.1663, 0.1676, 0.5362], ["Si", 0.3336, 0.5009, 0.5364], ["Si", 0.5011, 0.8346, 0.5365], ["Si", 0.4996, 0.3334, 0.5363], ["Si", 0.6676, 0.6681, 0.5365], ["Si", 0.8327, 0.9998, 0.5361], ["Si", 0.6667, 0.1672, 0.5372], ["Si", 0.8327, 0.4988, 0.5371], ["Si", 0.9997, 0.8329, 0.5359], ["Si", 0.9999, 0.3339, 0.5367], ["C", 0.1667, 0.5, 0.5229], ["C", 0.3333, 0.8333, 0.5229], ["C", 0.1667, 1.0, 0.5229], ["C", 0.3333, 0.3333, 0.5229], ["C", 0.5, 0.6667, 0.5229], ["C", 0.5, 0.1667, 0.5229], ["C", 0.6667, 0.5, 0.5229], ["C", 0.8333, 0.8333, 0.5229], ["C", 0.6667, 1.0, 0.5229], ["C", 0.8333, 0.3333, 0.5229], ["C", 0.0, 0.6667, 0.5229], ["C", 0.0, 0.1667, 0.5229], ["Si", 0.1667, 0.5, 0.4821], ["Si", 0.3333, 0.8333, 0.4821], ["Si", 0.1667, 1.0, 0.4821], ["Si", 0.3333, 0.3333, 0.4821], ["Si", 0.5, 0.6667, 0.4821], ["Si", 0.5, 0.1667, 0.4821], ["Si", 0.6667, 0.5, 0.4821], ["Si", 0.8333, 0.8333, 0.4821], ["Si", 0.6667, 1.0, 0.4821], ["Si", 0.8333, 0.3333, 0.4821], ["Si", 0.0, 0.6667, 0.4821], ["Si", 0.0, 0.1667, 0.4821], ["C", 0.1667, 0.6667, 0.4685], ["C", 0.3333, 0.0, 0.4685], ["C", 0.1667, 0.1667, 0.4685], ["C", 0.3333, 0.5, 0.4685], ["C", 0.5, 0.8333, 0.4685], ["C", 0.5, 0.3333, 0.4685], ["C", 0.6667, 0.6667, 0.4685], ["C", 0.8333, 0.0, 0.4685], ["C", 0.6667, 0.1667, 0.4685], ["C", 0.8333, 0.5, 0.4685], ["C", 0.0, 0.8333, 0.4685], ["C", 0.0, 0.3333, 0.4685], ["Si", 0.1667, 0.6667, 0.4278], ["Si", 0.3333, 0.0, 0.4278], ["Si", 0.1667, 0.1667, 0.4278], ["Si", 0.3333, 0.5, 0.4278], ["Si", 0.5, 0.8333, 0.4278], ["Si", 0.5, 0.3333, 0.4278], ["Si", 0.6667, 0.6667, 0.4278], ["Si", 0.8333, 0.0, 0.4278], ["Si", 0.6667, 0.1667, 0.4278], ["Si", 0.8333, 0.5, 0.4278], ["Si", 0.0, 0.8333, 0.4278], ["Si", 0.0, 0.3333, 0.4278], ["C", 1.0, 0.5, 0.4144], ["C", 0.1667, 0.8333, 0.4144], ["C", 0.0, 0.0, 0.4144], ["C", 0.1667, 0.3333, 0.4144], ["C", 0.3333, 0.6667, 0.4144], ["C", 0.3333, 0.1667, 0.4144], ["C", 0.5, 0.5, 0.4144], ["C", 0.6667, 0.8333, 0.4144], ["C", 0.5, 1.0, 0.4144], ["C", 0.6667, 0.3333, 0.4144], ["C", 0.8333, 0.6667, 0.4144], ["C", 0.8333, 0.1667, 0.4144], ["Si", 1.0, 0.5, 0.3736], ["Si", 0.1667, 0.8333, 0.3736], ["Si", 0.0, 0.0, 0.3736], ["Si", 0.1667, 0.3333, 0.3736], ["Si", 0.3333, 0.6667, 0.3736], ["Si", 0.3333, 0.1667, 0.3736], ["Si", 0.5, 0.5, 0.3736], ["Si", 0.6667, 0.8333, 0.3736], ["Si", 0.5, 1.0, 0.3736], ["Si", 0.6667, 0.3333, 0.3736], ["Si", 0.8333, 0.6667, 0.3736], ["Si", 0.8333, 0.1667, 0.3736], ["C", 0.1667, 0.6667, 0.36], ["C", 0.3333, 0.0, 0.36], ["C", 0.1667, 0.1667, 0.36], ["C", 0.3333, 0.5, 0.36], ["C", 0.5, 0.8333, 0.36], ["C", 0.5, 0.3333, 0.36], ["C", 0.6667, 0.6667, 0.36], ["C", 0.8333, 0.0, 0.36], ["C", 0.6667, 0.1667, 0.36], ["C", 0.8333, 0.5, 0.36], ["C", 0.0, 0.8333, 0.36], ["C", 0.0, 0.3333, 0.36], ["H", 0.1667, 0.6667, 0.3369], ["H", 0.3333, 0.0, 0.3369], ["H", 0.1667, 0.1667, 0.3369], ["H", 0.3333, 0.5, 0.3369], ["H", 0.5, 0.8333, 0.3369], ["H", 0.5, 0.3333, 0.3369], ["H", 0.6667, 0.6667, 0.3369], ["H", 0.8333, 0.0, 0.3369], ["H", 0.6667, 0.1667, 0.3369], ["H", 0.8333, 0.5, 0.3369], ["H", 0.0, 0.8333, 0.3369], ["H", 0.0, 0.3333, 0.3369], ["Si", 0.9984, 0.5019, 0.9995], ["Si", 0.1641, 0.8408, 0.0005], ["Si", 0.0003, 0.0072, 0.0026], ["Si", 0.167, 0.3379, 0.9998], ["Si", 0.3276, 0.6653, 0.9988], ["Si", 0.331, 0.1684, 0.9999], ["Si", 0.4959, 0.498, 0.9993], ["Si", 0.6663, 0.8354, 0.0004], ["Si", 0.4978, 0.0018, 0.9978], ["Si", 0.6689, 0.3352, 0.0003], ["Si", 0.8325, 0.6695, 0.0004], ["Si", 0.8322, 0.1685, 0.0003], ["C", 0.1638, 0.6704, 0.0128], ["C", 0.334, 0.0033, 0.0133], ["C", 0.168, 0.1719, 0.0144], ["C", 0.3327, 0.5026, 0.0138], ["C", 0.4976, 0.8338, 0.0118], ["C", 0.5001, 0.3335, 0.013], ["C", 0.6641, 0.6671, 0.0126], ["C", 0.8307, 0.0023, 0.0142], ["C", 0.6654, 0.1664, 0.0132], ["C", 0.8337, 0.5036, 0.0136], ["C", 0.9963, 0.8365, 0.0143], ["C", 0.9984, 0.3349, 0.0133], ["Si", 0.1662, 0.6672, 0.0538], ["Si", 0.334, 0.0008, 0.054], ["Si", 0.1675, 0.1681, 0.0546], ["Si", 0.3333, 0.5005, 0.0541], ["Si", 0.4992, 0.8333, 0.0535], ["Si", 0.4998, 0.333, 0.054], ["Si", 0.6659, 0.6666, 0.054], ["Si", 0.8327, 0.0006, 0.0547], ["Si", 0.6662, 0.1663, 0.054], ["Si", 0.8337, 0.5007, 0.0543], ["Si", 0.9993, 0.8335, 0.0547], ["Si", 0.9997, 0.3336, 0.0541], ["C", 0.1667, 0.5, 0.0677], ["C", 0.3333, 0.8333, 0.0677], ["C", 0.1667, 1.0, 0.0677], ["C", 0.3333, 0.3333, 0.0677], ["C", 0.5, 0.6667, 0.0677], ["C", 0.5, 0.1667, 0.0677], ["C", 0.6667, 0.5, 0.0677], ["C", 0.8333, 0.8333, 0.0677], ["C", 0.6667, 1.0, 0.0677], ["C", 0.8333, 0.3333, 0.0677], ["C", 0.0, 0.6667, 0.0677], ["C", 0.0, 0.1667, 0.0677], ["Si", 0.1667, 0.5, 0.1085], ["Si", 0.3333, 0.8333, 0.1085], ["Si", 0.1667, 1.0, 0.1085], ["Si", 0.3333, 0.3333, 0.1085], ["Si", 0.5, 0.6667, 0.1085], ["Si", 0.5, 0.1667, 0.1085], ["Si", 0.6667, 0.5, 0.1085], ["Si", 0.8333, 0.8333, 0.1085], ["Si", 0.6667, 1.0, 0.1085], ["Si", 0.8333, 0.3333, 0.1085], ["Si", 0.0, 0.6667, 0.1085], ["Si", 0.0, 0.1667, 0.1085], ["C", 0.1667, 0.6667, 0.1221], ["C", 0.3333, 0.0, 0.1221], ["C", 0.1667, 0.1667, 0.1221], ["C", 0.3333, 0.5, 0.1221], ["C", 0.5, 0.8333, 0.1221], ["C", 0.5, 0.3333, 0.1221], ["C", 0.6667, 0.6667, 0.1221], ["C", 0.8333, 0.0, 0.1221], ["C", 0.6667, 0.1667, 0.1221], ["C", 0.8333, 0.5, 0.1221], ["C", 0.0, 0.8333, 0.1221], ["C", 0.0, 0.3333, 0.1221], ["Si", 0.1667, 0.6667, 0.1628], ["Si", 0.3333, 0.0, 0.1628], ["Si", 0.1667, 0.1667, 0.1628], ["Si", 0.3333, 0.5, 0.1628], ["Si", 0.5, 0.8333, 0.1628], ["Si", 0.5, 0.3333, 0.1628], ["Si", 0.6667, 0.6667, 0.1628], ["Si", 0.8333, 0.0, 0.1628], ["Si", 0.6667, 0.1667, 0.1628], ["Si", 0.8333, 0.5, 0.1628], ["Si", 0.0, 0.8333, 0.1628], ["Si", 0.0, 0.3333, 0.1628], ["C", 1.0, 0.5, 0.1763], ["C", 0.1667, 0.8333, 0.1763], ["C", 0.0, 0.0, 0.1763], ["C", 0.1667, 0.3333, 0.1763], ["C", 0.3333, 0.6667, 0.1763], ["C", 0.3333, 0.1667, 0.1763], ["C", 0.5, 0.5, 0.1763], ["C", 0.6667, 0.8333, 0.1763], ["C", 0.5, 1.0, 0.1763], ["C", 0.6667, 0.3333, 0.1763], ["C", 0.8333, 0.6667, 0.1763], ["C", 0.8333, 0.1667, 0.1763], ["Si", 1.0, 0.5, 0.2171], ["Si", 0.1667, 0.8333, 0.2171], ["Si", 0.0, 0.0, 0.2171], ["Si", 0.1667, 0.3333, 0.2171], ["Si", 0.3333, 0.6667, 0.2171], ["Si", 0.3333, 0.1667, 0.2171], ["Si", 0.5, 0.5, 0.2171], ["Si", 0.6667, 0.8333, 0.2171], ["Si", 0.5, 1.0, 0.2171], ["Si", 0.6667, 0.3333, 0.2171], ["Si", 0.8333, 0.6667, 0.2171], ["Si", 0.8333, 0.1667, 0.2171], ["C", 0.1667, 0.6667, 0.2307], ["C", 0.3333, 0.0, 0.2307], ["C", 0.1667, 0.1667, 0.2307], ["C", 0.3333, 0.5, 0.2307], ["C", 0.5, 0.8333, 0.2307], ["C", 0.5, 0.3333, 0.2307], ["C", 0.6667, 0.6667, 0.2307], ["C", 0.8333, 0.0, 0.2307], ["C", 0.6667, 0.1667, 0.2307], ["C", 0.8333, 0.5, 0.2307], ["C", 0.0, 0.8333, 0.2307], ["C", 0.0, 0.3333, 0.2307], ["H", 0.1667, 0.6667, 0.2537], ["H", 0.3333, 0.0, 0.2537], ["H", 0.1667, 0.1667, 0.2537], ["H", 0.3333, 0.5, 0.2537], ["H", 0.5, 0.8333, 0.2537], ["H", 0.5, 0.3333, 0.2537], ["H", 0.6667, 0.6667, 0.2537], ["H", 0.8333, 0.0, 0.2537], ["H", 0.6667, 0.1667, 0.2537], ["H", 0.8333, 0.5, 0.2537], ["H", 0.0, 0.8333, 0.2537], ["H", 0.0, 0.3333, 0.2537], ["O", 0.2879, 0.5186, 0.8401], ["O", 0.4829, 0.7665, 0.7555], ["Ta", 0.1506, 0.0177, 0.6551], ["O", 0.4346, 0.8932, 0.901], ["Ta", 0.6417, 0.5046, 0.8216], ["O", 0.2725, 0.0224, 0.8134], ["O", 0.6924, 0.3384, 0.9657], ["O", 0.0026, 0.6163, 0.7004], ["O", 0.7962, 0.0582, 0.6809], ["O", 0.9345, 0.9118, 0.9239], ["O", 0.7368, 0.9523, 0.9048], ["Ta", 0.6594, 0.5297, 0.654], ["O", 0.7373, 0.6206, 0.7923], ["O", 0.3136, 0.0157, 0.9186], ["Ta", 0.3767, 0.9665, 0.7914], ["O", 0.5343, 0.1299, 0.7746], ["O", 0.8418, 0.6599, 0.6259], ["O", 0.6317, 0.0214, 0.7281], ["O", 0.5212, 0.5281, 0.6247], ["Ta", 0.2512, 0.3655, 0.816], ["O", 0.0016, 0.0273, 0.9675], ["O", 0.8157, 0.5072, 0.6671], ["Al", 0.5235, 0.7147, 0.6541], ["O", 0.3998, 0.8097, 0.8074], ["O", 0.0819, 0.273, 0.792], ["O", 0.3114, 0.1453, 0.6244], ["Ta", 0.0015, 0.6598, 0.6578], ["O", 0.2506, 0.7511, 0.8563], ["O", 0.0127, 0.1707, 0.733], ["Ta", 0.2411, 0.8266, 0.8912], ["O", 0.1934, 0.6763, 0.665], ["Al", 0.3517, 0.8465, 0.6497], ["Ta", 0.7136, 0.8111, 0.8725], ["Al", 0.6595, 0.9053, 0.7521], ["O", 0.266, 0.8451, 0.7632], ["O", 0.9938, 0.4891, 0.964], ["Ta", 0.9767, 0.5177, 0.7332], ["O", 0.7141, 0.6869, 0.9037], ["Ta", 0.8135, 0.3355, 0.9348], ["O", 0.0172, 0.8316, 0.6714], ["Ta", 0.1705, 0.5041, 0.9357], ["O", 0.6579, 0.6841, 0.6711], ["Ta", 0.1837, 0.487, 0.6565], ["O", 0.6628, 0.1774, 0.9174], ["O", 0.329, 0.5173, 0.7848], ["Al", 0.8558, 0.0213, 0.6463], ["O", 0.2883, 0.1749, 0.6764], ["O", 0.6201, 0.3239, 0.6273], ["O", 0.0237, 0.0853, 0.6701], ["O", 0.0202, 0.5149, 0.6276], ["Ta", 0.3611, 0.3443, 0.9343], ["Al", 0.9774, 0.1747, 0.6964], ["O", 0.3653, 0.5538, 0.6697], ["O", 0.3078, 0.4748, 0.9163], ["Ta", 0.8606, 0.6832, 0.9247], ["O", 0.3123, 0.9738, 0.6667], ["O", 0.1688, 0.9425, 0.8678], ["O", 0.1779, 0.173, 0.9204], ["O", 0.4982, 0.0036, 0.9631], ["O", 0.6894, 0.8525, 0.9642], ["O", 0.8481, 0.1558, 0.6256], ["Ta", 0.4669, 0.1863, 0.6589], ["O", 0.3023, 0.6474, 0.9641], ["O", 0.9844, 0.3435, 0.9203], ["O", 0.49, 0.3442, 0.9115], ["O", 0.889, 0.9215, 0.8539], ["O", 0.5519, 0.7979, 0.8552], ["Ta", 0.2972, 0.6597, 0.7713], ["O", 0.3626, 0.6948, 0.6259], ["O", 0.1724, 0.3518, 0.9649], ["O", 0.7621, 0.0811, 0.7759], ["O", 0.0576, 0.3593, 0.6841], ["Al", 0.6868, 0.1654, 0.7538], ["O", 0.8178, 0.9025, 0.7528], ["O", 0.0187, 0.0023, 0.7963], ["O", 0.499, 0.8525, 0.6716], ["Al", 0.3737, 0.7107, 0.8413], ["O", 0.682, 0.8528, 0.6278], ["Al", 0.4881, 0.0339, 0.9264], ["O", 0.4773, 1.0, 0.626], ["O", 0.9909, 0.9906, 0.6238], ["O", 0.8304, 0.4998, 0.9147], ["O", 0.8323, 0.6723, 0.9646], ["O", 0.1525, 0.8689, 0.9666], ["Ta", 0.9463, 0.616, 0.8009], ["O", 0.1639, 0.552, 0.7409], ["O", 0.8164, 0.3305, 0.7391], ["O", 0.1757, 0.3616, 0.6258], ["Ta", 0.9508, 0.0886, 0.7701], ["O", 0.5877, 0.153, 0.6814], ["O", 0.0085, 0.7766, 0.8223], ["Ta", 0.09, 0.9871, 0.8359], ["O", 0.5318, 0.3732, 0.676], ["O", 0.1099, 0.5969, 0.7974], ["Al", 0.6205, 0.0138, 0.6902], ["O", 0.173, 0.1931, 0.8396], ["O", 0.7951, 0.4574, 0.8234], ["Ta", 0.8262, 0.9964, 0.9406], ["O", 0.8305, 0.1594, 0.9636], ["O", 0.1532, 0.8286, 0.6255], ["O", 0.1739, 0.641, 0.9104], ["O", 0.9378, 0.625, 0.7592], ["O", 0.3135, 0.1678, 0.9644], ["O", 0.4417, 0.3772, 0.8138], ["Ta", 0.1456, 1.0, 0.9371], ["O", 0.4863, 0.4803, 0.9647], ["O", 0.6655, 0.6298, 0.8509], ["O", 0.0588, 0.7924, 0.9144]]}, "structure_after_r2scan": {"lattice_angstrom": [[9.228, 5.328, 0.0], [-9.228, 5.328, 0.0], [0.0, 0.0, 46.396]], "sites_fractional": [["Si", 0.0022, 0.4996, 0.5918], ["Si", 0.1645, 0.832, 0.5899], ["Si", 0.9984, 0.9969, 0.5885], ["Si", 0.1676, 0.3372, 0.5907], ["Si", 0.3402, 0.672, 0.5899], ["Si", 0.3293, 0.1628, 0.5895], ["Si", 0.5027, 0.5043, 0.59], ["Si", 0.6717, 0.8374, 0.5914], ["Si", 0.4984, 0.0008, 0.5911], ["Si", 0.6592, 0.3292, 0.5921], ["Si", 0.8355, 0.6657, 0.5907], ["Si", 0.8366, 0.1657, 0.5914], ["C", 0.1687, 0.6667, 0.5776], ["C", 0.3318, 0.9984, 0.5764], ["C", 0.1654, 0.1681, 0.5773], ["C", 0.3355, 0.5026, 0.5772], ["C", 0.5048, 0.8374, 0.5772], ["C", 0.4968, 0.3331, 0.5774], ["C", 0.6703, 0.6696, 0.5773], ["C", 0.834, 0.9999, 0.5763], ["C", 0.6673, 0.1672, 0.5787], ["C", 0.8318, 0.4961, 0.5786], ["C", 0.9997, 0.8311, 0.5762], ["C", 0.0005, 0.3345, 0.5775], ["Si", 0.167, 0.6665, 0.5366], ["Si", 0.3329, 0.9993, 0.5362], ["Si", 0.1664, 0.1673, 0.5363], ["Si", 0.3336, 0.5004, 0.5364], ["Si", 0.5013, 0.8344, 0.5365], ["Si", 0.4994, 0.3333, 0.5365], ["Si", 0.6678, 0.6677, 0.5365], ["Si", 0.8328, 0.9995, 0.5361], ["Si", 0.6669, 0.1669, 0.5371], ["Si", 0.8328, 0.4985, 0.5371], ["Si", 0.9996, 0.8324, 0.536], ["Si", 0.9998, 0.3336, 0.5367], ["C", 0.1667, 0.5, 0.5229], ["C", 0.3333, 0.8333, 0.5229], ["C", 0.1667, 1.0, 0.5229], ["C", 0.3333, 0.3333, 0.5229], ["C", 0.5, 0.6667, 0.5229], ["C", 0.5, 0.1667, 0.5229], ["C", 0.6667, 0.5, 0.5229], ["C", 0.8333, 0.8333, 0.5229], ["C", 0.6667, 1.0, 0.5229], ["C", 0.8333, 0.3333, 0.5229], ["C", 0.0, 0.6667, 0.5229], ["C", 0.0, 0.1667, 0.5229], ["Si", 0.1667, 0.5, 0.4821], ["Si", 0.3333, 0.8333, 0.4821], ["Si", 0.1667, 1.0, 0.4821], ["Si", 0.3333, 0.3333, 0.4821], ["Si", 0.5, 0.6667, 0.4821], ["Si", 0.5, 0.1667, 0.4821], ["Si", 0.6667, 0.5, 0.4821], ["Si", 0.8333, 0.8333, 0.4821], ["Si", 0.6667, 1.0, 0.4821], ["Si", 0.8333, 0.3333, 0.4821], ["Si", 0.0, 0.6667, 0.4821], ["Si", 0.0, 0.1667, 0.4821], ["C", 0.1667, 0.6667, 0.4685], ["C", 0.3333, 0.0, 0.4685], ["C", 0.1667, 0.1667, 0.4685], ["C", 0.3333, 0.5, 0.4685], ["C", 0.5, 0.8333, 0.4685], ["C", 0.5, 0.3333, 0.4685], ["C", 0.6667, 0.6667, 0.4685], ["C", 0.8333, 0.0, 0.4685], ["C", 0.6667, 0.1667, 0.4685], ["C", 0.8333, 0.5, 0.4685], ["C", 0.0, 0.8333, 0.4685], ["C", 0.0, 0.3333, 0.4685], ["Si", 0.1667, 0.6667, 0.4278], ["Si", 0.3333, 0.0, 0.4278], ["Si", 0.1667, 0.1667, 0.4278], ["Si", 0.3333, 0.5, 0.4278], ["Si", 0.5, 0.8333, 0.4278], ["Si", 0.5, 0.3333, 0.4278], ["Si", 0.6667, 0.6667, 0.4278], ["Si", 0.8333, 0.0, 0.4278], ["Si", 0.6667, 0.1667, 0.4278], ["Si", 0.8333, 0.5, 0.4278], ["Si", 0.0, 0.8333, 0.4278], ["Si", 0.0, 0.3333, 0.4278], ["C", 1.0, 0.5, 0.4144], ["C", 0.1667, 0.8333, 0.4144], ["C", 0.0, 0.0, 0.4144], ["C", 0.1667, 0.3333, 0.4144], ["C", 0.3333, 0.6667, 0.4144], ["C", 0.3333, 0.1667, 0.4144], ["C", 0.5, 0.5, 0.4144], ["C", 0.6667, 0.8333, 0.4144], ["C", 0.5, 1.0, 0.4144], ["C", 0.6667, 0.3333, 0.4144], ["C", 0.8333, 0.6667, 0.4144], ["C", 0.8333, 0.1667, 0.4144], ["Si", 1.0, 0.5, 0.3736], ["Si", 0.1667, 0.8333, 0.3736], ["Si", 0.0, 0.0, 0.3736], ["Si", 0.1667, 0.3333, 0.3736], ["Si", 0.3333, 0.6667, 0.3736], ["Si", 0.3333, 0.1667, 0.3736], ["Si", 0.5, 0.5, 0.3736], ["Si", 0.6667, 0.8333, 0.3736], ["Si", 0.5, 1.0, 0.3736], ["Si", 0.6667, 0.3333, 0.3736], ["Si", 0.8333, 0.6667, 0.3736], ["Si", 0.8333, 0.1667, 0.3736], ["C", 0.1667, 0.6667, 0.36], ["C", 0.3333, 0.0, 0.36], ["C", 0.1667, 0.1667, 0.36], ["C", 0.3333, 0.5, 0.36], ["C", 0.5, 0.8333, 0.36], ["C", 0.5, 0.3333, 0.36], ["C", 0.6667, 0.6667, 0.36], ["C", 0.8333, 0.0, 0.36], ["C", 0.6667, 0.1667, 0.36], ["C", 0.8333, 0.5, 0.36], ["C", 0.0, 0.8333, 0.36], ["C", 0.0, 0.3333, 0.36], ["H", 0.1667, 0.6667, 0.3369], ["H", 0.3333, 0.0, 0.3369], ["H", 0.1667, 0.1667, 0.3369], ["H", 0.3333, 0.5, 0.3369], ["H", 0.5, 0.8333, 0.3369], ["H", 0.5, 0.3333, 0.3369], ["H", 0.6667, 0.6667, 0.3369], ["H", 0.8333, 0.0, 0.3369], ["H", 0.6667, 0.1667, 0.3369], ["H", 0.8333, 0.5, 0.3369], ["H", 0.0, 0.8333, 0.3369], ["H", 0.0, 0.3333, 0.3369], ["Si", 0.9987, 0.4979, 0.9997], ["Si", 0.1645, 0.837, 0.0008], ["Si", 0.0008, 0.0042, 0.0024], ["Si", 0.1675, 0.334, 0.0003], ["Si", 0.328, 0.6619, 0.999], ["Si", 0.3313, 0.1647, 0.0002], ["Si", 0.4961, 0.4949, 0.9993], ["Si", 0.6672, 0.8329, 0.0001], ["Si", 0.4981, 0.9988, 0.9983], ["Si", 0.6693, 0.3319, 0.0003], ["Si", 0.8329, 0.6657, 0.0003], ["Si", 0.8323, 0.165, 0.0005], ["C", 0.1642, 0.6675, 0.0128], ["C", 0.334, 0.0001, 0.0135], ["C", 0.1682, 0.1685, 0.0145], ["C", 0.3333, 0.4999, 0.0139], ["C", 0.4982, 0.8309, 0.0117], ["C", 0.5005, 0.3308, 0.013], ["C", 0.6647, 0.6647, 0.0123], ["C", 0.8313, 0.9993, 0.0142], ["C", 0.6655, 0.1637, 0.0134], ["C", 0.8339, 0.5005, 0.0136], ["C", 0.9965, 0.8336, 0.0141], ["C", 0.9988, 0.3317, 0.0135], ["Si", 0.1661, 0.6667, 0.0538], ["Si", 0.3339, 0.0003, 0.0541], ["Si", 0.1674, 0.1674, 0.0546], ["Si", 0.3334, 0.5, 0.0541], ["Si", 0.4995, 0.8326, 0.0535], ["Si", 0.4999, 0.3324, 0.0539], ["Si", 0.6659, 0.6661, 0.0538], ["Si", 0.8326, 0.9999, 0.0547], ["Si", 0.6662, 0.1658, 0.054], ["Si", 0.8338, 0.5002, 0.0542], ["Si", 0.9991, 0.833, 0.0546], ["Si", 0.9997, 0.3329, 0.0542], ["C", 0.1667, 0.5, 0.0677], ["C", 0.3333, 0.8333, 0.0677], ["C", 0.1667, 1.0, 0.0677], ["C", 0.3333, 0.3333, 0.0677], ["C", 0.5, 0.6667, 0.0677], ["C", 0.5, 0.1667, 0.0677], ["C", 0.6667, 0.5, 0.0677], ["C", 0.8333, 0.8333, 0.0677], ["C", 0.6667, 1.0, 0.0677], ["C", 0.8333, 0.3333, 0.0677], ["C", 0.0, 0.6667, 0.0677], ["C", 0.0, 0.1667, 0.0677], ["Si", 0.1667, 0.5, 0.1085], ["Si", 0.3333, 0.8333, 0.1085], ["Si", 0.1667, 1.0, 0.1085], ["Si", 0.3333, 0.3333, 0.1085], ["Si", 0.5, 0.6667, 0.1085], ["Si", 0.5, 0.1667, 0.1085], ["Si", 0.6667, 0.5, 0.1085], ["Si", 0.8333, 0.8333, 0.1085], ["Si", 0.6667, 1.0, 0.1085], ["Si", 0.8333, 0.3333, 0.1085], ["Si", 0.0, 0.6667, 0.1085], ["Si", 0.0, 0.1667, 0.1085], ["C", 0.1667, 0.6667, 0.1221], ["C", 0.3333, 0.0, 0.1221], ["C", 0.1667, 0.1667, 0.1221], ["C", 0.3333, 0.5, 0.1221], ["C", 0.5, 0.8333, 0.1221], ["C", 0.5, 0.3333, 0.1221], ["C", 0.6667, 0.6667, 0.1221], ["C", 0.8333, 0.0, 0.1221], ["C", 0.6667, 0.1667, 0.1221], ["C", 0.8333, 0.5, 0.1221], ["C", 0.0, 0.8333, 0.1221], ["C", 0.0, 0.3333, 0.1221], ["Si", 0.1667, 0.6667, 0.1628], ["Si", 0.3333, 0.0, 0.1628], ["Si", 0.1667, 0.1667, 0.1628], ["Si", 0.3333, 0.5, 0.1628], ["Si", 0.5, 0.8333, 0.1628], ["Si", 0.5, 0.3333, 0.1628], ["Si", 0.6667, 0.6667, 0.1628], ["Si", 0.8333, 0.0, 0.1628], ["Si", 0.6667, 0.1667, 0.1628], ["Si", 0.8333, 0.5, 0.1628], ["Si", 0.0, 0.8333, 0.1628], ["Si", 0.0, 0.3333, 0.1628], ["C", 1.0, 0.5, 0.1763], ["C", 0.1667, 0.8333, 0.1763], ["C", 0.0, 0.0, 0.1763], ["C", 0.1667, 0.3333, 0.1763], ["C", 0.3333, 0.6667, 0.1763], ["C", 0.3333, 0.1667, 0.1763], ["C", 0.5, 0.5, 0.1763], ["C", 0.6667, 0.8333, 0.1763], ["C", 0.5, 1.0, 0.1763], ["C", 0.6667, 0.3333, 0.1763], ["C", 0.8333, 0.6667, 0.1763], ["C", 0.8333, 0.1667, 0.1763], ["Si", 1.0, 0.5, 0.2171], ["Si", 0.1667, 0.8333, 0.2171], ["Si", 0.0, 0.0, 0.2171], ["Si", 0.1667, 0.3333, 0.2171], ["Si", 0.3333, 0.6667, 0.2171], ["Si", 0.3333, 0.1667, 0.2171], ["Si", 0.5, 0.5, 0.2171], ["Si", 0.6667, 0.8333, 0.2171], ["Si", 0.5, 1.0, 0.2171], ["Si", 0.6667, 0.3333, 0.2171], ["Si", 0.8333, 0.6667, 0.2171], ["Si", 0.8333, 0.1667, 0.2171], ["C", 0.1667, 0.6667, 0.2307], ["C", 0.3333, 0.0, 0.2307], ["C", 0.1667, 0.1667, 0.2307], ["C", 0.3333, 0.5, 0.2307], ["C", 0.5, 0.8333, 0.2307], ["C", 0.5, 0.3333, 0.2307], ["C", 0.6667, 0.6667, 0.2307], ["C", 0.8333, 0.0, 0.2307], ["C", 0.6667, 0.1667, 0.2307], ["C", 0.8333, 0.5, 0.2307], ["C", 0.0, 0.8333, 0.2307], ["C", 0.0, 0.3333, 0.2307], ["H", 0.1667, 0.6667, 0.2537], ["H", 0.3333, 0.0, 0.2537], ["H", 0.1667, 0.1667, 0.2537], ["H", 0.3333, 0.5, 0.2537], ["H", 0.5, 0.8333, 0.2537], ["H", 0.5, 0.3333, 0.2537], ["H", 0.6667, 0.6667, 0.2537], ["H", 0.8333, 0.0, 0.2537], ["H", 0.6667, 0.1667, 0.2537], ["H", 0.8333, 0.5, 0.2537], ["H", 0.0, 0.8333, 0.2537], ["H", 0.0, 0.3333, 0.2537], ["O", 0.3021, 0.4952, 0.839], ["O", 0.4995, 0.7415, 0.7553], ["Ta", 0.1551, 0.012, 0.655], ["O", 0.4427, 0.8795, 0.9025], ["Ta", 0.6601, 0.4843, 0.8213], ["O", 0.2886, 0.9966, 0.8128], ["O", 0.6934, 0.3313, 0.9657], ["O", 0.0114, 0.6044, 0.6994], ["O", 0.8029, 0.0484, 0.6805], ["O", 0.9382, 0.898, 0.9252], ["O", 0.754, 0.943, 0.9036], ["Ta", 0.6586, 0.5197, 0.6542], ["O", 0.7556, 0.594, 0.7912], ["O", 0.3188, 0.0044, 0.9181], ["Ta", 0.3942, 0.941, 0.7913], ["O", 0.554, 0.1049, 0.775], ["O", 0.8405, 0.6547, 0.6262], ["O", 0.6384, 0.994, 0.7276], ["O", 0.5209, 0.5287, 0.6252], ["Ta", 0.2676, 0.3436, 0.8147], ["O", 0.0033, 0.0246, 0.9672], ["O", 0.8173, 0.5036, 0.6677], ["Al", 0.5239, 0.7016, 0.6524], ["O", 0.4133, 0.7813, 0.8071], ["O", 0.0957, 0.2479, 0.7912], ["O", 0.3139, 0.1418, 0.6248], ["Ta", 0.0029, 0.6565, 0.6579], ["O", 0.2675, 0.7312, 0.8571], ["O", 0.0297, 0.1549, 0.7315], ["Ta", 0.2512, 0.8109, 0.8911], ["O", 0.1967, 0.6723, 0.6642], ["Al", 0.357, 0.839, 0.6494], ["Ta", 0.7306, 0.7984, 0.8715], ["Al", 0.6748, 0.88, 0.7506], ["O", 0.284, 0.8217, 0.7627], ["O", 0.995, 0.4812, 0.9642], ["Ta", 0.9905, 0.4856, 0.7291], ["O", 0.7232, 0.6743, 0.9027], ["Ta", 0.8155, 0.3243, 0.9355], ["O", 0.0186, 0.8277, 0.6721], ["Ta", 0.1715, 0.4922, 0.9367], ["O", 0.6544, 0.672, 0.6716], ["Ta", 0.1802, 0.4804, 0.6568], ["O", 0.667, 0.1649, 0.9177], ["O", 0.3402, 0.4894, 0.7829], ["Al", 0.8614, 0.0183, 0.6454], ["O", 0.2942, 0.1623, 0.6776], ["O", 0.6225, 0.3202, 0.6273], ["O", 0.0361, 0.0916, 0.6688], ["O", 0.0195, 0.511, 0.6276], ["Ta", 0.364, 0.3356, 0.9346], ["Al", 0.9828, 0.168, 0.6962], ["O", 0.3612, 0.544, 0.6692], ["O", 0.3086, 0.4645, 0.9166], ["Ta", 0.8694, 0.6744, 0.9248], ["O", 0.3149, 0.9638, 0.6665], ["O", 0.18, 0.9206, 0.8662], ["O", 0.1824, 0.1627, 0.9199], ["O", 0.4973, 0.998, 0.9637], ["O", 0.6928, 0.8507, 0.9636], ["O", 0.8502, 0.1527, 0.6256], ["Ta", 0.4711, 0.1735, 0.6588], ["O", 0.3025, 0.6396, 0.9643], ["O", 0.9863, 0.3302, 0.9212], ["O", 0.494, 0.3337, 0.9125], ["O", 0.9065, 0.9056, 0.8522], ["O", 0.5641, 0.7774, 0.8552], ["Ta", 0.3108, 0.6349, 0.7701], ["O", 0.3635, 0.6898, 0.6255], ["O", 0.1736, 0.3428, 0.9653], ["O", 0.7789, 0.0549, 0.7746], ["O", 0.0543, 0.3574, 0.6863], ["Al", 0.7017, 0.1397, 0.753], ["O", 0.8353, 0.881, 0.7501], ["O", 0.039, 0.9796, 0.7936], ["O", 0.5021, 0.8411, 0.6708], ["Al", 0.3855, 0.6867, 0.8413], ["O", 0.6833, 0.8475, 0.6275], ["Al", 0.4917, 0.0231, 0.9269], ["O", 0.4792, 0.9973, 0.6261], ["O", 0.991, 0.9836, 0.6238], ["O", 0.8368, 0.4894, 0.915], ["O", 0.8345, 0.6636, 0.9645], ["O", 0.1535, 0.8614, 0.9665], ["Ta", 0.9616, 0.5876, 0.7996], ["O", 0.1799, 0.5331, 0.7391], ["O", 0.8324, 0.296, 0.7358], ["O", 0.1733, 0.3572, 0.6259], ["Ta", 0.9679, 0.0653, 0.768], ["O", 0.5906, 0.1377, 0.6814], ["O", 0.0241, 0.7531, 0.8197], ["Ta", 0.1035, 0.9632, 0.8338], ["O", 0.534, 0.3608, 0.676], ["O", 0.1292, 0.5738, 0.7968], ["Al", 0.6254, 0.9986, 0.6898], ["O", 0.1894, 0.1685, 0.8378], ["O", 0.8134, 0.4359, 0.8235], ["Ta", 0.8337, 0.9921, 0.9405], ["O", 0.8308, 0.1539, 0.9639], ["O", 0.1524, 0.8268, 0.6256], ["O", 0.1742, 0.628, 0.9109], ["O", 0.9488, 0.5784, 0.7578], ["O", 0.315, 0.1607, 0.9645], ["O", 0.4594, 0.3586, 0.813], ["Ta", 0.1517, 0.9905, 0.9367], ["O", 0.4861, 0.4745, 0.9647], ["O", 0.6886, 0.6174, 0.8492], ["O", 0.0664, 0.7854, 0.9133]]}, "definitions": "The barrier for holes is the channel's valence edge less the insulator's, and that for electrons is the insulator's conduction edge less the channel's. By our own rule, the glass's valence edge passes over one filled level for every 20 anions, which in oxides usually puts it 0.2 to 0.7 eV under the highest, and with nitrogen can put it further. Its conduction edge passes over up to as many empty levels that are spread over fewer than ten atoms.", "run_times": ["r²SCAN and HSE06 on the channel's crystal (8 atoms): 8 s on 16 vCPUs (Intel Xeon).", "melt, quench and vibrations of the glass with PET-MAD, 6 runs (96 atoms): 1,826 to 2,094 s each on 4 vCPUs (AMD EPYC).", "r²SCAN relaxation of the glass in the DFT code, 6 runs (96 atoms): 164 to 780 s each on 16 vCPUs (AMD EPYC).", "levels of the glass in the DFT code, once with HSE06 and twice with dielectric-dependent PBE0, 6 runs (96 atoms): 174 to 640 s each on 16 vCPUs (AMD EPYC, Intel Xeon).", "melt and quench of the insulator on the channel with PET-MAD, 10 runs (276 atoms): 611 to 3,280 s each on 16 vCPUs (AMD EPYC, Intel Xeon).", "r²SCAN relaxation of the stack in the DFT code, 10 runs (372 atoms): 207 to 531 s each on 16 vCPUs (AMD EPYC, Intel Xeon)."]}